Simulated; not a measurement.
{"formula": "Ag3ZnSn", "space_group": "P2_1/m", "property": "orbital make-up of the electronic states", "method": {"name": "r²SCAN, with Löwdin's projections of the states", "program": "our DFT code", "known_error": "In our tests on 61 crystals, our DFT code and VASP agreed within 0.05 eV on a centre and 1 point on a share nine times in ten, but another choice of orbitals often changes a share by 10 to 60% of itself, and typically moves a centre by 0.1 eV, or by 0.3 for an early metal's d and 0.7 for a metal's p."}, "notes": ["Our DFT code projects the states on free atoms' orbitals, made orthogonal by Löwdin's method, and our own script averages over energy, so counts and shares are approximate.", "A shell's centre is the mean energy of the middle 80% of its filled states, over all its element's atoms, and its marks are the means around their 10% and 90% points. Its count includes its share of the bonds, so a formally empty shell has one too.", "In our tests against measurement (in arXiv:1505.05245 and arXiv:2007.11150), r²SCAN put the d states of Zn and Cd 1.6 to 3.2 eV too high.", "Energies are from the Fermi level, and states are counted down to −12 eV, or −17 for Zn 3d, Sn 5s and Sn 5p. A shell may have gaps between its marks, so its centre is a mean and needn't be a level. Weight in a distant band can pull a mark far out, and the centre too.", "Densities of states are of both spins, and are converged to about 5%, except beside narrow peaks and in dips. Those at the Fermi level are averaged over about 0.1 eV, so beside a steep edge they take in its tail.", "These states are calculated without spin–orbit coupling, which would split Sn 5p.", "The remaining notes are on the crystal's structure and ground state.", "r²SCAN puts grey tin, the reference for Sn, about 0.1 eV per atom too far below white tin, the metal (against the real difference in Mehl et al., arXiv:2010.07168). So a metal's formation energy can be about 0.1 eV too high for each Sn atom, as our fit to measured intermetallics also finds, with a wide scatter. That changes its energy above the hull only where elemental Sn is a competing phase."], "caution": "Some of these results are doubtful; see the notes after them.", "structure": {"cell": {"a": 6.751, "b": 4.206, "c": 6.876, "beta": 106.39}, "sites": [["Ag", "2e", 0.0014, 0.25, 0.3532], ["Ag", "2e", 0.326, 0.25, 0.1673], ["Ag", "2e", 0.6647, 0.25, 0.5337], ["Zn", "2e", 0.9555, 0.25, 0.8892], ["Sn", "2e", 0.3504, 0.25, 0.7652]], "relaxed_in": "r²SCAN", "starting_structure": "a calculated one from the Alexandria database"}, "values": {"filled_shells": {"Ag 4d": {"electrons_per_atom": 9.8, "centre_eV": -5.08, "lower_mark_eV": -6.3, "upper_mark_eV": -3.9}, "Zn 3d": {"electrons_per_atom": 10.0, "centre_eV": -7.73, "lower_mark_eV": -8.1, "upper_mark_eV": -7.0}, "Sn 5s": {"electrons_per_atom": 1.7, "centre_eV": -7.16, "lower_mark_eV": -9.3, "upper_mark_eV": -2.0}, "Sn 5p": {"electrons_per_atom": 3.1, "centre_eV": -2.91, "lower_mark_eV": -6.4, "upper_mark_eV": -0.5}}, "states_at_the_fermi_level_per_eV_per_atom": 0.3, "mean_states_per_eV_per_atom_in_ranges_from_the_fermi_level": {"−1.5 to 0 eV": 0.34, "−0.3 to 0 eV": 0.31, "0 to 0.3 eV": 0.29, "0 to 1.5 eV": 0.25}, "shares_at_the_fermi_level_percent": {"Sn 5p": 42, "Ag 4d": 10, "Sn 5s": 5, "the rest": 42}, "states_at_the_fermi_level_per_eV_per_atom_of_its_element": {"Ag 4d": 0.051, "Zn 3d": 0.006, "Sn 5s": 0.071, "Sn 5p": 0.64}}, "ground_state": {"method": "r²SCAN", "program": "our DFT code", "energy_above_hull_meV_per_atom": 60, "magnetic_order": "none"}, "notes_on_the_results": {"notes": ["Within 1.5 eV of the Fermi level the density of states, per eV and atom and averaged over about 0.1 eV, is highest (0.37) at −1.05 eV. Within 1.5 eV of the Fermi level it is lowest (0.22) at +1.20 eV.", "The rest of the states lies in shells that aren't named, such as most elements' outer s, or in no orbital, as between the atoms. At the Fermi level it is so large that the named shells are a poor description. Most metals' empty p shells aren't projected on, so their neighbours' counts and shares take in part of that weight."]}, "run_times": {"this_property": ["Our DFT code, r²SCAN single point with density of states (10 atoms, 324 k-points, 1,600-point k-mesh for the density of states): 61 s on 16 vCPUs (Intel Xeon)."]}}